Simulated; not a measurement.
{"material": "monolayer WSSe (S side down) on TiN(100)", "family": "contacts to monolayer semiconductors", "design": {"channel": "S-down-WSSe", "contact": "TiN", "face": null}, "system": "monolayer WSSe (S side down) on TiN(100)", "channel": "WSSe (S side down)", "contact": "TiN", "contact_structure": "rock salt", "contact_face": "(100)", "method": "One unstrained sheet on a slab of the contact, relaxed in r²SCAN+rVV10 by our DFT code, with 0.1 eV of Gaussian smearing, from a structure that the learned potential PET-MAD had chosen and relaxed. The free sheet's HSE06 band edges, with spin–orbit shifts from r²SCAN in VASP, are placed by the electrostatic potential at the sheet's innermost atoms. The values are the cells' weighted mean.", "check_against_measurements": {"summary": "Against published spectra of 18 monolayers on clean conductors (such as those of Bruix et al.), hole barriers were 0.20 eV off (root mean square, and 0.64 at worst), and the change from one channel to another 0.13 eV off, while three monolayer transistors' electron barriers (Xing et al. and Liu et al.) were 0.16 to 0.63 eV under the calculated ones. The change from one contact to another is much less sure: in those spectra it was 0.23 eV off, no better than predicting no change (0.20), and in devices, mostly of thicker flakes that were calculated as one sheet, it was 0.34 eV off against 0.42, a gain that rests on one laboratory's series, with only 5 of 14 large calculated changes measured at half their size or more. One more measured contact gave no result, as its relaxation didn't settle. A later comparison, with one spectrum each of MoSSe, WSSe, PtTe₂, phosphorene, arsenene and PbI₂ (such as that of Sakano et al.), was worse: their hole barriers were 0.38 eV off (0.73 for phosphorene), and a change of channel 0.41 eV, against 0.73 for predicting none. Beyond those, only the dichalcogenides of Mo and W, PtSe₂, InSe and GaSe were compared. The other properties, the metallic compounds and most of the other contacts weren't.", "properties": {"electron barrier": {"bar": "missed, with an error of 0.23 eV in a change of contact in spectra, against 0.20 for predicting no change, though it met the bar in devices and, over all the spectra, for a change of channel", "least_change_taken_as_resolved": "0.45 eV"}, "hole barrier": {"bar": "missed, with an error of 0.23 eV in a change of contact in spectra, against 0.20 for predicting no change, though it met the bar in devices and, over all the spectra, for a change of channel", "least_change_taken_as_resolved": "0.45 eV"}}, "failed": {"a barrier's change between two contacts, against spectra": "an error in a change of 0.23 eV, against a bar of 0.40 and 0.20 for predicting no change, though it beat that against devices"}}, "limits": "This is an ideal, clean and static contact to an undoped sheet, unlike a metal that is evaporated straight onto one. The free sheet's edges are moved rigidly, which leaves out the contact's screening of the gap and the mixing of their states. Barriers read from transistors can be far lower. Only pure Fe, Co and Ni have spin, and no charge density wave is looked for, though a contact's free top layer can relax into one. The sheet can shift one thin slab's work function by up to about 0.3 eV.", "notes": ["its edges are moved with the potential at its middle, so once carriers enter a band that lies on one side, the barriers can be off by about 0.3 eV"], "definitions": "The electron barrier is the sheet's conduction edge less the Fermi level, and the hole barrier the Fermi level less its valence edge. The spacing is between the two facing planes of atoms. The work of separation parts the two without letting either relax.", "free_sheet": {"structure": "Janus 2H", "lattice_A": [3.233, 3.233], "ionisation_energy_eV": 5.964, "electron_affinity_eV": 4.034}, "values": {"electron_barrier_eV": 0.133, "hole_barrier_eV": 1.797, "work_function_of_slab_underside_eV": 2.86, "vacuum_level_change_on_adding_sheet_eV": 0.645, "rigid_work_of_separation_J_per_m2": 0.658, "spacing_between_outer_planes_A": 2.971}, "cells": [{"contact_thickness": "5 planes", "contact_strains": [0.0422, -0.0268], "area_A2": 108.62, "weight": 0.5, "values": {"electron_barrier_eV": 0.134, "hole_barrier_eV": 1.796, "work_function_of_slab_underside_eV": 2.845, "vacuum_level_change_on_adding_sheet_eV": 0.66, "rigid_work_of_separation_J_per_m2": 0.669, "spacing_between_outer_planes_A": 2.961}, "largest_force_eV_per_A": 0.008, "structure_from_learned_potential": {"cell_A": [[-9.699, 0.0, 0.0], [3.233, -11.199, 0.0], [0.0, 0.0, 28.8]], "symbols": ["W", "S", "Se", "W", "S", "Se", "W", "S", "Se", "W", "S", "Se", "W", "S", "Se", "W", "S", "Se", "W", "S", "Se", "W", "S", "Se", "W", "S", "Se", "W", "S", "Se", "W", "S", "Se", "W", "S", "Se", "Ti", "Ti", "Ti", "Ti", "Ti", "Ti", "Ti", "Ti", "Ti", "Ti", "Ti", "Ti", "N", "N", "N", "N", "N", "N", "N", "N", "N", "N", "N", "N", "Ti", "Ti", "Ti", "Ti", "Ti", "Ti", "Ti", "Ti", "Ti", "Ti", "Ti", "Ti", "N", "N", "N", "N", "N", "N", "N", "N", "N", "N", "N", "N", "Ti", "Ti", "Ti", "Ti", "Ti", "Ti", "Ti", "Ti", "Ti", "Ti", "Ti", "Ti", "N", "N", "N", "N", "N", "N", "N", "N", "N", "N", "N", "N", "Ti", "Ti", "Ti", "Ti", "Ti", "Ti", "Ti", "Ti", "Ti", "Ti", "Ti", "Ti", "N", "N", "N", "N", "N", "N", "N", "N", "N", "N", "N", "N", "Ti", "Ti", "Ti", "Ti", "Ti", "Ti", "Ti", "Ti", "Ti", "Ti", "Ti", "Ti", "N", "N", "N", "N", "N", "N", "N", "N", "N", "N", "N", "N"], "positions_A": [[-10.283, -12.754, 20.052], [-10.243, -10.869, 18.549], [-10.264, -10.902, 21.766], [-11.879, -9.949, 20.077], [-11.876, -8.063, 18.589], [-11.892, -8.097, 21.8], [-13.512, -7.145, 20.106], [-13.539, -5.286, 18.57], [-13.536, -5.268, 21.786], [-7.04, -12.765, 20.046], [-7.01, -10.895, 18.523], [-7.017, -10.909, 21.762], [-8.633, -9.965, 20.081], [-8.64, -8.101, 18.58], [-8.641, -8.106, 21.8], [-10.268, -7.162, 20.117], [-10.304, -5.325, 18.575], [-10.284, -5.278, 21.792], [-11.912, -4.359, 20.088], [-11.904, -2.51, 18.537], [-11.898, -2.48, 21.758], [-3.821, -12.746, 20.029], [-3.783, -10.848, 18.516], [-3.803, -10.9, 21.756], [-5.409, -9.952, 20.063], [-5.413, -8.068, 18.564], [-5.421, -8.099, 21.791], [-7.038, -7.156, 20.098], [-7.074, -5.311, 18.549], [-7.056, -5.274, 21.78], [-8.677, -4.361, 20.07], [-8.678, -2.516, 18.501], [-8.659, -2.482, 21.747], [-5.455, -4.343, 20.067], [-5.444, -2.474, 18.511], [-5.447, -2.471, 21.746], [-5.916, -1.885, 15.422], [-2.969, -0.932, 15.406], [-0.017, 0.009, 15.426], [-5.105, -4.677, 15.41], [-2.148, -3.723, 15.41], [0.819, -2.786, 15.433], [-4.317, -7.482, 15.411], [-1.342, -6.53, 15.409], [1.632, -5.588, 15.413], [-3.514, -10.291, 15.426], [-0.547, -9.339, 15.406], [2.414, -8.392, 15.409], [-5.393, -9.34, 15.502], [-2.43, -8.409, 15.493], [0.534, -7.456, 15.496], [-7.814, -0.937, 15.51], [-1.624, -11.208, 15.501], [1.338, -10.258, 15.498], [-6.994, -3.731, 15.509], [-4.028, -2.805, 15.501], [-1.069, -1.856, 15.497], [-6.189, -6.535, 15.503], [-3.216, -5.605, 15.493], [-0.256, -4.651, 15.498], [-7.813, -0.933, 13.387], [-4.85, 0.0, 13.387], [1.347, -10.266, 13.387], [-7.005, -3.733, 13.387], [-4.041, -2.8, 13.387], [-1.078, -1.867, 13.387], [-6.197, -6.533, 13.387], [-3.233, -5.6, 13.387], [-0.269, -4.666, 13.387], [-5.388, -9.333, 13.387], [-2.425, -8.4, 13.387], [0.539, -7.466, 13.387], [2.425, -8.4, 13.395], [-4.311, -7.466, 13.395], [-1.347, -6.533, 13.395], [3.233, -11.199, 13.395], [-3.502, -10.266, 13.395], [-0.539, -9.333, 13.395], [0.808, -2.8, 13.395], [-5.927, -1.867, 13.395], [-2.964, -0.933, 13.395], [1.616, -5.6, 13.395], [-5.119, -4.666, 13.395], [-2.155, -3.733, 13.395], [3.233, -11.199, 11.275], [-3.502, -10.266, 11.275], [-0.539, -9.333, 11.275], [0.808, -2.8, 11.275], [-5.927, -1.867, 11.275], [-2.964, -0.933, 11.275], [1.616, -5.6, 11.275], [-5.119, -4.666, 11.275], [-2.155, -3.733, 11.275], [2.425, -8.4, 11.275], [-4.311, -7.466, 11.275], [-1.347, -6.533, 11.275], [0.539, -7.466, 11.272], [-6.197, -6.533, 11.272], [-3.233, -5.6, 11.272], [1.347, -10.266, 11.272], [-5.388, -9.333, 11.272], [-2.425, -8.4, 11.272], [-1.078, -1.867, 11.272], [-7.813, -0.933, 11.272], [-1.616, -11.199, 11.272], [-0.269, -4.666, 11.272], [-7.005, -3.733, 11.272], [-4.041, -2.8, 11.272], [1.347, -10.266, 9.168], [-5.388, -9.333, 9.168], [-2.425, -8.4, 9.168], [-1.078, -1.867, 9.168], [-7.813, -0.933, 9.168], [-1.616, -11.199, 9.168], [-0.269, -4.666, 9.168], [-7.005, -3.733, 9.168], [-4.041, -2.8, 9.168], [0.539, -7.466, 9.168], [-6.197, -6.533, 9.168], [-3.233, -5.6, 9.168], [-1.347, -6.533, 9.158], [1.616, -5.6, 9.158], [-5.119, -4.666, 9.158], [-0.539, -9.333, 9.158], [2.425, -8.4, 9.158], [-4.311, -7.466, 9.158], [-2.964, -0.933, 9.158], [3.233, -11.199, 9.158], [-3.502, -10.266, 9.158], [-2.155, -3.733, 9.158], [0.808, -2.8, 9.158], [-5.927, -1.867, 9.158], [-0.539, -9.333, 7.174], [2.425, -8.4, 7.174], [-4.311, -7.466, 7.174], [-2.964, -0.933, 7.174], [0.0, 0.0, 7.174], [-3.502, -10.266, 7.174], [-2.155, -3.733, 7.174], [0.808, -2.8, 7.174], [-5.927, -1.867, 7.174], [-1.347, -6.533, 7.174], [1.616, -5.6, 7.174], [-5.119, -4.666, 7.174], [-3.233, -5.6, 7.0], [-0.269, -4.666, 7.0], [-7.005, -3.733, 7.0], [-2.425, -8.4, 7.0], [0.539, -7.466, 7.0], [-6.197, -6.533, 7.0], [-1.616, -11.199, 7.0], [1.347, -10.266, 7.0], [-5.388, -9.333, 7.0], [-4.041, -2.8, 7.0], [-1.078, -1.867, 7.0], [-7.813, -0.933, 7.0]]}, "structure_after_dft": {"cell_A": [[-9.699, 0.0, 0.0], [3.233, -11.199, 0.0], [0.0, 0.0, 28.8]], "symbols": ["W", "S", "Se", "W", "S", "Se", "W", "S", "Se", "W", "S", "Se", "W", "S", "Se", "W", "S", "Se", "W", "S", "Se", "W", "S", "Se", "W", "S", "Se", "W", "S", "Se", "W", "S", "Se", "W", "S", "Se", "Ti", "Ti", "Ti", "Ti", "Ti", "Ti", "Ti", "Ti", "Ti", "Ti", "Ti", "Ti", "N", "N", "N", "N", "N", "N", "N", "N", "N", "N", "N", "N", "Ti", "Ti", "Ti", "Ti", "Ti", "Ti", "Ti", "Ti", "Ti", "Ti", "Ti", "Ti", "N", "N", "N", "N", "N", "N", "N", "N", "N", "N", "N", "N", "Ti", "Ti", "Ti", "Ti", "Ti", "Ti", "Ti", "Ti", "Ti", "Ti", "Ti", "Ti", "N", "N", "N", "N", "N", "N", "N", "N", "N", "N", "N", "N", "Ti", "Ti", "Ti", "Ti", "Ti", "Ti", "Ti", "Ti", "Ti", "Ti", "Ti", "Ti", "N", "N", "N", "N", "N", "N", "N", "N", "N", "N", "N", "N", "Ti", "Ti", "Ti", "Ti", "Ti", "Ti", "Ti", "Ti", "Ti", "Ti", "Ti", "Ti", "N", "N", "N", "N", "N", "N", "N", "N", "N", "N", "N", "N"], "positions_A": [[-10.28, -12.754, 19.935], [-10.24, -10.861, 18.436], [-10.255, -10.903, 21.658], [-11.869, -9.941, 19.972], [-11.867, -8.054, 18.495], [-11.884, -8.099, 21.713], [-13.502, -7.141, 20.012], [-13.537, -5.288, 18.472], [-13.543, -5.261, 21.691], [-7.042, -12.768, 19.928], [-7.004, -10.893, 18.404], [-7.011, -10.91, 21.646], [-8.624, -9.962, 19.97], [-8.632, -8.094, 18.475], [-8.628, -8.114, 21.707], [-10.256, -7.166, 20.026], [-10.306, -5.338, 18.478], [-10.282, -5.282, 21.705], [-11.909, -4.368, 19.991], [-11.904, -2.53, 18.424], [-11.898, -2.476, 21.649], [-3.828, -12.738, 19.91], [-3.776, -10.83, 18.399], [-3.8, -10.894, 21.64], [-5.404, -9.942, 19.949], [-5.4, -8.053, 18.456], [-5.415, -8.1, 21.692], [-7.032, -7.153, 19.998], [-7.088, -5.314, 18.438], [-7.057, -5.273, 21.679], [-8.681, -4.367, 19.968], [-8.684, -2.526, 18.385], [-8.661, -2.478, 21.632], [-5.462, -4.343, 19.956], [-5.45, -2.469, 18.394], [-5.45, -2.462, 21.626], [-5.907, -1.9, 15.448], [-2.969, -0.922, 15.422], [-0.028, 0.02, 15.456], [-5.096, -4.686, 15.422], [-2.145, -3.704, 15.43], [0.821, -2.776, 15.463], [-4.325, -7.493, 15.428], [-1.341, -6.518, 15.425], [1.64, -5.582, 15.437], [-3.521, -10.305, 15.456], [-0.552, -9.338, 15.421], [2.406, -8.389, 15.426], [-5.399, -9.342, 15.523], [-2.434, -8.411, 15.503], [0.525, -7.453, 15.511], [-7.814, -0.939, 15.526], [-1.627, -11.209, 15.515], [1.328, -10.255, 15.523], [-6.991, -3.735, 15.528], [-4.026, -2.806, 15.523], [-1.073, -1.852, 15.52], [-6.191, -6.538, 15.526], [-3.216, -5.607, 15.51], [-0.259, -4.65, 15.511], [-7.813, -0.933, 13.417], [-4.85, 0.0, 13.417], [1.347, -10.266, 13.417], [-7.005, -3.733, 13.417], [-4.041, -2.8, 13.417], [-1.078, -1.867, 13.417], [-6.197, -6.533, 13.417], [-3.233, -5.6, 13.417], [-0.269, -4.666, 13.417], [-5.388, -9.333, 13.417], [-2.425, -8.4, 13.417], [0.539, -7.466, 13.417], [2.425, -8.4, 13.42], [-4.311, -7.466, 13.42], [-1.347, -6.533, 13.42], [3.233, -11.199, 13.42], [-3.502, -10.266, 13.42], [-0.539, -9.333, 13.42], [0.808, -2.8, 13.42], [-5.927, -1.867, 13.42], [-2.964, -0.933, 13.42], [1.616, -5.6, 13.42], [-5.119, -4.666, 13.42], [-2.155, -3.733, 13.42], [3.233, -11.199, 11.3], [-3.502, -10.266, 11.3], [-0.539, -9.333, 11.3], [0.808, -2.8, 11.3], [-5.927, -1.867, 11.3], [-2.964, -0.933, 11.3], [1.616, -5.6, 11.3], [-5.119, -4.666, 11.3], [-2.155, -3.733, 11.3], [2.425, -8.4, 11.3], [-4.311, -7.466, 11.3], [-1.347, -6.533, 11.3], [0.539, -7.466, 11.304], [-6.197, -6.533, 11.304], [-3.233, -5.6, 11.304], [1.347, -10.266, 11.304], [-5.388, -9.333, 11.304], [-2.425, -8.4, 11.304], [-1.078, -1.867, 11.304], [-7.813, -0.933, 11.304], [-1.616, -11.199, 11.304], [-0.269, -4.666, 11.304], [-7.005, -3.733, 11.304], [-4.041, -2.8, 11.304], [1.347, -10.266, 9.198], [-5.388, -9.333, 9.198], [-2.425, -8.4, 9.198], [-1.078, -1.867, 9.198], [-7.813, -0.933, 9.198], [-1.616, -11.199, 9.198], [-0.269, -4.666, 9.198], [-7.005, -3.733, 9.198], [-4.041, -2.8, 9.198], [0.539, -7.466, 9.198], [-6.197, -6.533, 9.198], [-3.233, -5.6, 9.198], [-1.347, -6.533, 9.193], [1.616, -5.6, 9.193], [-5.119, -4.666, 9.193], [-0.539, -9.333, 9.193], [2.425, -8.4, 9.193], [-4.311, -7.466, 9.193], [-2.964, -0.933, 9.193], [3.233, -11.199, 9.193], [-3.502, -10.266, 9.193], [-2.155, -3.733, 9.193], [0.808, -2.8, 9.193], [-5.927, -1.867, 9.193], [-0.539, -9.333, 7.203], [2.425, -8.4, 7.203], [-4.311, -7.466, 7.203], [-2.964, -0.933, 7.203], [0.0, 0.0, 7.203], [-3.502, -10.266, 7.203], [-2.155, -3.733, 7.203], [0.808, -2.8, 7.203], [-5.927, -1.867, 7.203], [-1.347, -6.533, 7.203], [1.616, -5.6, 7.203], [-5.119, -4.666, 7.203], [-3.233, -5.6, 7.044], [-0.269, -4.666, 7.044], [-7.005, -3.733, 7.044], [-2.425, -8.4, 7.044], [0.539, -7.466, 7.044], [-6.197, -6.533, 7.044], [-1.616, -11.199, 7.044], [1.347, -10.266, 7.044], [-5.388, -9.333, 7.044], [-4.041, -2.8, 7.044], [-1.078, -1.867, 7.044], [-7.813, -0.933, 7.044]]}}, {"contact_thickness": "6 planes", "contact_strains": [0.0422, -0.0268], "area_A2": 108.62, "weight": 0.5, "values": {"electron_barrier_eV": 0.133, "hole_barrier_eV": 1.797, "work_function_of_slab_underside_eV": 2.875, "vacuum_level_change_on_adding_sheet_eV": 0.631, "rigid_work_of_separation_J_per_m2": 0.647, "spacing_between_outer_planes_A": 2.98}, "largest_force_eV_per_A": 0.013, "structure_from_learned_potential": {"cell_A": [[-9.699, 0.0, 0.0], [3.233, -11.199, 0.0], [0.0, 0.0, 30.925]], "symbols": ["W", "S", "Se", "W", "S", "Se", "W", "S", "Se", "W", "S", "Se", "W", "S", "Se", "W", "S", "Se", "W", "S", "Se", "W", "S", "Se", "W", "S", "Se", "W", "S", "Se", "W", "S", "Se", "W", "S", "Se", "Ti", "Ti", "Ti", "Ti", "Ti", "Ti", "Ti", "Ti", "Ti", "Ti", "Ti", "Ti", "N", "N", "N", "N", "N", "N", "N", "N", "N", "N", "N", "N", "Ti", "Ti", "Ti", "Ti", "Ti", "Ti", "Ti", "Ti", "Ti", "Ti", "Ti", "Ti", "N", "N", "N", "N", "N", "N", "N", "N", "N", "N", "N", "N", "Ti", "Ti", "Ti", "Ti", "Ti", "Ti", "Ti", "Ti", "Ti", "Ti", "Ti", "Ti", "N", "N", "N", "N", "N", "N", "N", "N", "N", "N", "N", "N", "Ti", "Ti", "Ti", "Ti", "Ti", "Ti", "Ti", "Ti", "Ti", "Ti", "Ti", "Ti", "N", "N", "N", "N", "N", "N", "N", "N", "N", "N", "N", "N", "Ti", "Ti", "Ti", "Ti", "Ti", "Ti", "Ti", "Ti", "Ti", "Ti", "Ti", "Ti", "N", "N", "N", "N", "N", "N", "N", "N", "N", "N", "N", "N", "Ti", "Ti", "Ti", "Ti", "Ti", "Ti", "Ti", "Ti", "Ti", "Ti", "Ti", "Ti", "N", "N", "N", "N", "N", "N", "N", "N", "N", "N", "N", "N"], "positions_A": [[-9.591, -12.712, 22.205], [-9.576, -10.858, 20.659], [-9.575, -10.836, 23.878], [-11.191, -9.908, 22.174], [-11.153, -8.018, 20.676], [-11.175, -8.058, 23.892], [-12.79, -7.103, 22.205], [-12.794, -5.219, 20.713], [-12.806, -5.248, 23.924], [-6.354, -12.717, 22.189], [-6.349, -10.87, 20.625], [-6.332, -10.84, 23.87], [-7.947, -9.92, 22.172], [-7.918, -8.05, 20.654], [-7.927, -8.066, 23.891], [-9.544, -7.12, 22.211], [-9.556, -5.258, 20.707], [-9.556, -5.258, 23.925], [-11.183, -4.316, 22.24], [-11.217, -2.48, 20.694], [-11.197, -2.431, 23.911], [-3.133, -12.698, 22.182], [-3.117, -10.825, 20.629], [-3.12, -10.829, 23.867], [-4.726, -9.902, 22.154], [-4.691, -8.005, 20.644], [-4.711, -8.057, 23.884], [-6.319, -7.109, 22.192], [-6.329, -5.23, 20.69], [-6.333, -5.252, 23.916], [-7.952, -4.312, 22.222], [-7.988, -2.471, 20.667], [-7.966, -2.428, 23.9], [-4.728, -4.3, 22.228], [-4.754, -2.441, 20.685], [-4.749, -2.42, 23.904], [-5.911, -1.877, 17.53], [-2.956, -0.924, 17.528], [0.007, 0.015, 17.552], [-5.123, -4.681, 17.53], [-2.149, -3.73, 17.528], [0.826, -2.786, 17.534], [-4.324, -7.489, 17.544], [-1.354, -6.54, 17.526], [1.609, -5.591, 17.527], [-3.493, -10.284, 17.544], [-0.545, -9.335, 17.526], [2.406, -8.39, 17.541], [-5.39, -9.335, 17.63], [-2.434, -8.409, 17.624], [0.529, -7.458, 17.621], [-7.803, -0.93, 17.631], [-1.605, -11.204, 17.625], [1.354, -10.256, 17.619], [-6.996, -3.733, 17.626], [-4.022, -2.805, 17.617], [-1.062, -1.852, 17.621], [-6.201, -6.538, 17.624], [-3.235, -5.609, 17.615], [-0.272, -4.655, 17.618], [-7.813, -0.933, 15.504], [-4.85, 0.0, 15.504], [1.347, -10.266, 15.504], [-7.005, -3.733, 15.504], [-4.041, -2.8, 15.504], [-1.078, -1.867, 15.504], [-6.197, -6.533, 15.504], [-3.233, -5.6, 15.504], [-0.269, -4.666, 15.504], [-5.388, -9.333, 15.504], [-2.425, -8.4, 15.504], [0.539, -7.466, 15.504], [2.425, -8.4, 15.521], [-4.311, -7.466, 15.521], [-1.347, -6.533, 15.521], [3.233, -11.199, 15.521], [-3.502, -10.266, 15.521], [-0.539, -9.333, 15.521], [0.808, -2.8, 15.521], [-5.927, -1.867, 15.521], [-2.964, -0.933, 15.521], [1.616, -5.6, 15.521], [-5.119, -4.666, 15.521], [-2.155, -3.733, 15.521], [3.233, -11.199, 13.42], [-3.502, -10.266, 13.42], [-0.539, -9.333, 13.42], [0.808, -2.8, 13.42], [-5.927, -1.867, 13.42], [-2.964, -0.933, 13.42], [1.616, -5.6, 13.42], [-5.119, -4.666, 13.42], [-2.155, -3.733, 13.42], [2.425, -8.4, 13.42], [-4.311, -7.466, 13.42], [-1.347, -6.533, 13.42], [0.539, -7.466, 13.372], [-6.197, -6.533, 13.372], [-3.233, -5.6, 13.372], [1.347, -10.266, 13.372], [-5.388, -9.333, 13.372], [-2.425, -8.4, 13.372], [-1.078, -1.867, 13.372], [-7.813, -0.933, 13.372], [-1.616, -11.199, 13.372], [-0.269, -4.666, 13.372], [-7.005, -3.733, 13.372], [-4.041, -2.8, 13.372], [1.347, -10.266, 11.253], [-5.388, -9.333, 11.253], [-2.425, -8.4, 11.253], [-1.078, -1.867, 11.253], [-7.813, -0.933, 11.253], [-1.616, -11.199, 11.253], [-0.269, -4.666, 11.253], [-7.005, -3.733, 11.253], [-4.041, -2.8, 11.253], [0.539, -7.466, 11.253], [-6.197, -6.533, 11.253], [-3.233, -5.6, 11.253], [-1.347, -6.533, 11.295], [1.616, -5.6, 11.295], [-5.119, -4.666, 11.295], [-0.539, -9.333, 11.295], [2.425, -8.4, 11.295], [-4.311, -7.466, 11.295], [-2.964, -0.933, 11.295], [3.233, -11.199, 11.295], [-3.502, -10.266, 11.295], [-2.155, -3.733, 11.295], [0.808, -2.8, 11.295], [-5.927, -1.867, 11.295], [-0.539, -9.333, 9.172], [2.425, -8.4, 9.172], [-4.311, -7.466, 9.172], [-2.964, -0.933, 9.172], [0.0, 0.0, 9.172], [-3.502, -10.266, 9.172], [-2.155, -3.733, 9.172], [0.808, -2.8, 9.172], [-5.927, -1.867, 9.172], [-1.347, -6.533, 9.172], [1.616, -5.6, 9.172], [-5.119, -4.666, 9.172], [-3.233, -5.6, 9.154], [-0.269, -4.666, 9.154], [-7.005, -3.733, 9.154], [-2.425, -8.4, 9.154], [0.539, -7.466, 9.154], [-6.197, -6.533, 9.154], [-1.616, -11.199, 9.154], [1.347, -10.266, 9.154], [-5.388, -9.333, 9.154], [-4.041, -2.8, 9.154], [-1.078, -1.867, 9.154], [-7.813, -0.933, 9.154], [-2.425, -8.4, 7.175], [0.539, -7.466, 7.175], [-6.197, -6.533, 7.175], [-1.616, -11.199, 7.175], [1.347, -10.266, 7.175], [-5.388, -9.333, 7.175], [-4.041, -2.8, 7.175], [-1.078, -1.867, 7.175], [-7.813, -0.933, 7.175], [-3.233, -5.6, 7.175], [-0.269, -4.666, 7.175], [-7.005, -3.733, 7.175], [-5.119, -4.666, 7.0], [-2.155, -3.733, 7.0], [0.808, -2.8, 7.0], [-4.311, -7.466, 7.0], [-1.347, -6.533, 7.0], [1.616, -5.6, 7.0], [-3.502, -10.266, 7.0], [-0.539, -9.333, 7.0], [2.425, -8.4, 7.0], [-5.927, -1.867, 7.0], [-2.964, -0.933, 7.0], [3.233, -11.199, 7.0]]}, "structure_after_dft": {"cell_A": [[-9.699, 0.0, 0.0], [3.233, -11.199, 0.0], [0.0, 0.0, 30.925]], "symbols": ["W", "S", "Se", "W", "S", "Se", "W", "S", "Se", "W", "S", "Se", "W", "S", "Se", "W", "S", "Se", "W", "S", "Se", "W", "S", "Se", "W", "S", "Se", "W", "S", "Se", "W", "S", "Se", "W", "S", "Se", "Ti", "Ti", "Ti", "Ti", "Ti", "Ti", "Ti", "Ti", "Ti", "Ti", "Ti", "Ti", "N", "N", "N", "N", "N", "N", "N", "N", "N", "N", "N", "N", "Ti", "Ti", "Ti", "Ti", "Ti", "Ti", "Ti", "Ti", "Ti", "Ti", "Ti", "Ti", "N", "N", "N", "N", "N", "N", "N", "N", "N", "N", "N", "N", "Ti", "Ti", "Ti", "Ti", "Ti", "Ti", "Ti", "Ti", "Ti", "Ti", "Ti", "Ti", "N", "N", "N", "N", "N", "N", "N", "N", "N", "N", "N", "N", "Ti", "Ti", "Ti", "Ti", "Ti", "Ti", "Ti", "Ti", "Ti", "Ti", "Ti", "Ti", "N", "N", "N", "N", "N", "N", "N", "N", "N", "N", "N", "N", "Ti", "Ti", "Ti", "Ti", "Ti", "Ti", "Ti", "Ti", "Ti", "Ti", "Ti", "Ti", "N", "N", "N", "N", "N", "N", "N", "N", "N", "N", "N", "N", "Ti", "Ti", "Ti", "Ti", "Ti", "Ti", "Ti", "Ti", "Ti", "Ti", "Ti", "Ti", "N", "N", "N", "N", "N", "N", "N", "N", "N", "N", "N", "N"], "positions_A": [[-9.588, -12.719, 22.1], [-9.575, -10.87, 20.543], [-9.574, -10.831, 23.766], [-11.188, -9.902, 22.055], [-11.15, -8.007, 20.562], [-11.167, -8.056, 23.784], [-12.781, -7.093, 22.098], [-12.784, -5.211, 20.614], [-12.801, -5.247, 23.832], [-6.357, -12.722, 22.083], [-6.352, -10.876, 20.508], [-6.333, -10.835, 23.752], [-7.947, -9.919, 22.053], [-7.913, -8.045, 20.535], [-7.92, -8.066, 23.776], [-9.536, -7.116, 22.1], [-9.551, -5.252, 20.602], [-9.545, -5.264, 23.83], [-11.174, -4.318, 22.145], [-11.216, -2.49, 20.591], [-11.196, -2.431, 23.817], [-3.138, -12.697, 22.07], [-3.12, -10.82, 20.511], [-3.121, -10.819, 23.745], [-4.73, -9.893, 22.034], [-4.685, -7.989, 20.527], [-4.707, -8.051, 23.768], [-6.314, -7.1, 22.078], [-6.32, -5.218, 20.578], [-6.328, -5.252, 23.813], [-7.948, -4.309, 22.118], [-7.997, -2.474, 20.552], [-7.966, -2.426, 23.794], [-4.72, -4.294, 22.126], [-4.752, -2.442, 20.579], [-4.754, -2.413, 23.802], [-5.904, -1.886, 17.523], [-2.955, -0.913, 17.524], [0.006, 0.024, 17.556], [-5.128, -4.689, 17.523], [-2.149, -3.721, 17.523], [0.83, -2.781, 17.536], [-4.33, -7.498, 17.548], [-1.359, -6.539, 17.52], [1.604, -5.589, 17.522], [-3.487, -10.295, 17.546], [-0.543, -9.328, 17.52], [2.399, -8.381, 17.545], [-5.391, -9.338, 17.629], [-2.437, -8.411, 17.62], [0.52, -7.456, 17.626], [-7.802, -0.934, 17.632], [-1.605, -11.206, 17.628], [1.35, -10.253, 17.625], [-6.999, -3.736, 17.632], [-4.023, -2.807, 17.619], [-1.067, -1.85, 17.618], [-6.205, -6.54, 17.629], [-3.239, -5.612, 17.612], [-0.28, -4.654, 17.617], [-7.813, -0.933, 15.507], [-4.85, 0.0, 15.507], [1.347, -10.266, 15.507], [-7.005, -3.733, 15.507], [-4.041, -2.8, 15.507], [-1.078, -1.867, 15.507], [-6.197, -6.533, 15.507], [-3.233, -5.6, 15.507], [-0.269, -4.666, 15.507], [-5.388, -9.333, 15.507], [-2.425, -8.4, 15.507], [0.539, -7.466, 15.507], [2.425, -8.4, 15.543], [-4.311, -7.466, 15.543], [-1.347, -6.533, 15.543], [3.233, -11.199, 15.543], [-3.502, -10.266, 15.543], [-0.539, -9.333, 15.543], [0.808, -2.8, 15.543], [-5.927, -1.867, 15.543], [-2.964, -0.933, 15.543], [1.616, -5.6, 15.543], [-5.119, -4.666, 15.543], [-2.155, -3.733, 15.543], [3.233, -11.199, 13.442], [-3.502, -10.266, 13.442], [-0.539, -9.333, 13.442], [0.808, -2.8, 13.442], [-5.927, -1.867, 13.442], [-2.964, -0.933, 13.442], [1.616, -5.6, 13.442], [-5.119, -4.666, 13.442], [-2.155, -3.733, 13.442], [2.425, -8.4, 13.442], [-4.311, -7.466, 13.442], [-1.347, -6.533, 13.442], [0.539, -7.466, 13.394], [-6.197, -6.533, 13.394], [-3.233, -5.6, 13.394], [1.347, -10.266, 13.394], [-5.388, -9.333, 13.394], [-2.425, -8.4, 13.394], [-1.078, -1.867, 13.394], [-7.813, -0.933, 13.394], [-1.616, -11.199, 13.394], [-0.269, -4.666, 13.394], [-7.005, -3.733, 13.394], [-4.041, -2.8, 13.394], [1.347, -10.266, 11.287], [-5.388, -9.333, 11.287], [-2.425, -8.4, 11.287], [-1.078, -1.867, 11.287], [-7.813, -0.933, 11.287], [-1.616, -11.199, 11.287], [-0.269, -4.666, 11.287], [-7.005, -3.733, 11.287], [-4.041, -2.8, 11.287], [0.539, -7.466, 11.287], [-6.197, -6.533, 11.287], [-3.233, -5.6, 11.287], [-1.347, -6.533, 11.335], [1.616, -5.6, 11.335], [-5.119, -4.666, 11.335], [-0.539, -9.333, 11.335], [2.425, -8.4, 11.335], [-4.311, -7.466, 11.335], [-2.964, -0.933, 11.335], [3.233, -11.199, 11.335], [-3.502, -10.266, 11.335], [-2.155, -3.733, 11.335], [0.808, -2.8, 11.335], [-5.927, -1.867, 11.335], [-0.539, -9.333, 9.228], [2.425, -8.4, 9.228], [-4.311, -7.466, 9.228], [-2.964, -0.933, 9.228], [0.0, 0.0, 9.228], [-3.502, -10.266, 9.228], [-2.155, -3.733, 9.228], [0.808, -2.8, 9.228], [-5.927, -1.867, 9.228], [-1.347, -6.533, 9.228], [1.616, -5.6, 9.228], [-5.119, -4.666, 9.228], [-3.233, -5.6, 9.192], [-0.269, -4.666, 9.192], [-7.005, -3.733, 9.192], [-2.425, -8.4, 9.192], [0.539, -7.466, 9.192], [-6.197, -6.533, 9.192], [-1.616, -11.199, 9.192], [1.347, -10.266, 9.192], [-5.388, -9.333, 9.192], [-4.041, -2.8, 9.192], [-1.078, -1.867, 9.192], [-7.813, -0.933, 9.192], [-2.425, -8.4, 7.223], [0.539, -7.466, 7.223], [-6.197, -6.533, 7.223], [-1.616, -11.199, 7.223], [1.347, -10.266, 7.223], [-5.388, -9.333, 7.223], [-4.041, -2.8, 7.223], [-1.078, -1.867, 7.223], [-7.813, -0.933, 7.223], [-3.233, -5.6, 7.223], [-0.269, -4.666, 7.223], [-7.005, -3.733, 7.223], [-5.119, -4.666, 7.058], [-2.155, -3.733, 7.058], [0.808, -2.8, 7.058], [-4.311, -7.466, 7.058], [-1.347, -6.533, 7.058], [1.616, -5.6, 7.058], [-3.502, -10.266, 7.058], [-0.539, -9.333, 7.058], [2.425, -8.4, 7.058], [-5.927, -1.867, 7.058], [-2.964, -0.933, 7.058], [3.233, -11.199, 7.058]]}}], "notes_on_the_results": {"notes": ["the sheet is polar, so its ionisation energy and affinity are those of the side that faces the contact; on the free sheet's far side the vacuum level differs from that side's by −0.71 eV, in r²SCAN", "in the slab's own method the sheet's conduction edge lies at −0.01 eV from the Fermi level, so with 0.1 eV of smearing electrons enter that band and hold the Fermi level there; the electron barrier uses HSE06's edge with its spin–orbit shift, which lies at +0.14 eV from that one"]}, "run_times": ["starting structure from the learned potential PET-MAD, 2 runs (156 to 180 atoms): 62 to 64 s each on 16 vCPUs (AMD EPYC).", "r²SCAN+rVV10 relaxation in our DFT code, 2 runs (156 to 180 atoms): 265 to 576 s each on 60 vCPUs (AMD EPYC).", "r²SCAN+rVV10 single point in our DFT code, 2 runs (156 to 180 atoms): 237 to 439 s each on 60 vCPUs (AMD EPYC).", "r²SCAN+rVV10 single points on the whole and its two parts in our DFT code, 2 runs (156 to 180 atoms): 294 to 377 s each on 60 vCPUs (AMD EPYC)."]}